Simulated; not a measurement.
{"formula": "GdTe2", "space_group": "P4/nmm", "property": "magnetic ground state among collinear orders", "method": {"name": "r²SCAN+rVV10", "program": "dft", "known_error": "On compounds whose moments are Gd's in our tests, it told rightly whether a magnet has a net moment or is an antiferromagnet in 74 of 88, and gave a net moment to 14 of the 68 antiferromagnets. Its competing phases and elements may have used one too. Put on one zero, their energies agreed within 0.13 meV per atom in nine of ten, but about one magnetic run in fifty ended in another state."}, "notes": ["The moments are spins alone, and a site's is that within a sphere whose radius is about 0.4 of its atom's shortest bond.", "The values with spin–orbit coupling rest on a further run, with no atom moved and the spins started along c. All the others leave it out."], "caution": "Some of these results are doubtful; see the notes after them.", "values": {"magnetic_order": "antiferromagnetic", "kind_of_order_is_decided_in_this_method": false, "net_moment_μB_per_formula_unit": 0.0, "site_moments_μB": {"Gd": [7.05, -7.05]}, "with_spin_orbit": {"sizes_of_spin_moments_μB": {"Gd": 7.02}}, "without_it_on_the_same_k_points": {"sizes_of_spin_moments_μB": {"Gd": 7.05}}, "list_of_orders": [{"order": "the ground state's order (spins opposed in half of the Gd–Gd pairs at 4.44 Å, half at 5.14 Å, half at 5.76 Å and all at 6.29 Å)", "energy_meV_per_magnetic_atom": -1.8}, {"order": "parallel spins", "energy_meV_per_magnetic_atom": 0}, {"order": "spins opposed in none of the Gd–Gd pairs at 4.44 Å, all at 5.14 Å, none at 5.76 Å and none at 6.29 Å", "energy_meV_per_magnetic_atom": 1.2}, {"order": "spins opposed in all of the Gd–Gd pairs at 4.44 Å, half at 5.14 Å, half at 5.76 Å and none at 6.29 Å", "energy_meV_per_magnetic_atom": 1.5}]}, "structure": {"origin_choice": 2, "cell": {"a": 4.439, "c": 8.918}, "sites": [["Gd", "2c", 0.25, 0.25, 0.2715], ["Te", "2a", 0.75, 0.25, 0], ["Te", "2c", 0.25, 0.25, 0.6299]], "relaxed_in": "r²SCAN+rVV10", "starting_structure": "a calculated one from the Materials Project"}, "ground_state": {"method": "r²SCAN+rVV10", "program": "dft", "energy_above_hull_meV_per_atom": 6}, "notes_on_the_results": {"notes": ["By their coarse meshes of k-points, the list's energies can be several meV off.", "Only estimates put some other structures of this formula higher, so one may still be lower. They rest on stored DFT results in the DFT code's r²SCAN, shifted by a fit to the scale of the DFT code's r²SCAN+rVV10. Only the shift depends on structures that a learned potential relaxed.", "The magnetic order is undecided, since the lowest states are too close to rank with confidence. One of them has a net moment of 7.0 μB per formula unit, and the values are for another. Spins are opposed in half of the Gd–Gd pairs at 4.44 Å and in half at 5.14 Å. The spins form (100) layers 2.2 Å apart, two up and two down. The pairs that Te bridges at over 140° are Gd–Te–Gd at 6.28 Å (149°), all opposed.", "This is the lowest state found from six collinear starts. The list's distances and energies, per Gd, are from rougher runs with fewer k-points, on the structure relaxed from parallel spins. With the two compared states relaxed and with the full k-points, this state lies 3.0 meV per Gd below parallel spins. The list leaves out further states, from +2.0 up.", "r²SCAN+rVV10 can choose the wrong magnetic order in a metal."]}}